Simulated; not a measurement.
{"formula": "KTi2F7", "space_group": "P2/m", "property": "band gap and magnetic moments under pressure", "method": {"name": "r²SCAN+U (U = 1.4 eV on Ti), from cells of slightly less and more volume with the shape and atoms relaxed, at 0 K", "program": "dft", "known_error": "In our tests of r²SCAN on nine mostly stiff crystals without moments, the gap's dE/d ln V was on average 1.0 eV from the measured one and its dE/dP 7 meV per GPa, though a soft crystal's error per GPa can be many times that, and those tests say nothing of a magnet's slopes."}, "notes": ["The remaining notes are on the crystal's structure and ground state.", "In our tests on five chlorides and bromides, the gap in r²SCAN with a U was up to 1.5 eV too narrow. We have tested no fluoride, whose gap may be several eV too narrow.", "r²SCAN+U can choose the wrong magnetic order, or give one to a crystal that really has none.", "A U can give moments to a compound with one d electron that really has none, as it does the metal SrVO₃, and VO₂, whose ions really pair.", "With a U, an order of the d orbitals can distort a crystal far more than it really does."], "values": {"gap_slope_with_pressure_meV_per_GPa": -20.9, "gap_slope_with_log_volume_eV": 1.7, "least_direct_gap_slope_with_log_volume_eV": 1.87, "log_moment_slope_with_log_volume": 0.08, "hydrostatic_bulk_modulus_GPa": 81.6}, "structure": {"cell": {"a": 6.02, "b": 4.002, "c": 6.183, "beta": 116.64}, "sites": [["K", "1a", 0, 0, 0], ["Ti", "2n", 0.3085, 0.5, 0.6955], ["F", "1h", 0.5, 0.5, 0.5], ["F", "2m", 0.2975, 0, 0.6996], ["F", "2n", 0.0339, 0.5, 0.3296], ["F", "2n", 0.3374, 0.5, 0.0549]], "relaxed_in": "r²SCAN+U (U = 1.4 eV on Ti)", "starting_structure": "a calculated one from the Materials Project"}, "ground_state": {"method": "r²SCAN+U", "program": "dft", "energy_above_hull_meV_per_atom": 3, "band_gap_eV": 1.84, "magnetic_order": "antiferromagnetic"}, "notes_on_the_results": {"notes": ["With 2% less and more volume (steps of 0.02 in ln V), and the shape and atoms relaxed, in the same magnetic order, the pressure changes by +1.72 and −1.55 GPa, which is a bulk modulus of 81.6 GPa. Each 1% of volume changes a by 0.40%, b by 0.25% and c by 0.50%, and the angles too.", "The r²SCAN+U gap changes by −33 meV when squeezed and by +35 meV when stretched, so dE/d ln V is 1.70 eV and dE/dP is −20.9 meV per GPa.", "The least direct gap changes by −37 meV when squeezed and by +38 meV when stretched, so its dE/d ln V is 1.87 eV and its dE/dP is −22.9 meV per GPa.", "The integral of the spin density's size, which is 0.21 μB per atom, changes by −0.18% when squeezed and by +0.14% when stretched, so d ln m/d ln V is 0.08.", "The remaining notes are on the crystal's structure and ground state.", "The crystal's relaxation began in space group Cmmm with 10 atoms in the primitive cell, and didn't keep that symmetry."]}, "run_times": {"this_property": ["r²SCAN+U relaxation in a fixed cell, 7 runs (20 atoms, 144 k-points, spin-polarised): from 18 s (1 step) to 64 s (5 steps) on 16 vCPUs (AMD EPYC), summing to 4.3 min.", "r²SCAN+U single point with band energies, 3 runs (20 atoms, 144 k-points, spin-polarised): from 20 s to 23 s (both of those: bands at 59 k-points) on 16 vCPUs (AMD EPYC), summing to 63 s.", "Together these used 86 vCPU-minutes."]}}